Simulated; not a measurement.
{"formula": "C9H6N2O3", "space_group": "P2_1/c", "property": "Bader charges", "method": {"name": "r²SCAN+rVV10, with Bader's analysis of the density", "program": "our DFT code", "known_error": "In our tests on over 100 crystals, our DFT code's and VASP's mean charges of an element differed by 0.01 e in the median, and by about 0.3 e at most, in perchlorates, where our DFT code's match a calculation with all the electrons."}, "notes": ["Sites are numbered by element in the order of the structure's list, and are given only where an element's atoms differ by 0.05 e or more.", "A Bader charge is not an oxidation state: in a salt it's usually smaller, and in an alloy it also counts how the atoms share the space.", "Our own script averages the atoms' charges, and gives any maximum of the density on a bond between two like atoms of a non-metal or metalloid to those atoms.", "The remaining notes are on the crystal's structure and ground state.", "In a crystal of molecules, the gap in r²SCAN+rVV10 was typically 35 to 45% narrower than by G₀W₀ in our tests."], "values": {"mean_charges_e": {"C": 0.12, "H": 0.11, "O": -0.52, "N": -0.11}, "charges_of_unlike_sites_e": {"C1": 0.43, "C2": 0.02, "C3": 0.01, "C4": 0.43, "C5": -0.01, "C6": 0.01, "C7": 0.21, "C8": 0.02, "C9": -0.02, "H1": 0.11, "H2": 0.15, "H3": 0.11, "H4": 0.1, "H5": 0.13, "H6": 0.08, "O1": -0.59, "O2": -0.47, "O3": -0.49, "N1": -0.67, "N2": 0.44}, "mean_basin_volumes_Å3": {"C": 10.0, "H": 6.1, "O": 16.3, "N": 7.5}}, "structure": {"cell": {"a": 7.829, "b": 8.707, "c": 13.123, "beta": 121.64}, "sites": [["C", "4e", 0.0047, 0.0685, 0.138], ["C", "4e", 0.0688, 0.7005, 0.4317], ["C", "4e", 0.2487, 0.6981, 0.5385], ["C", "4e", 0.2779, 0.0735, 0.0047], ["C", "4e", 0.3421, 0.5842, 0.2857], ["C", "4e", 0.3586, 0.56, 0.577], ["C", "4e", 0.3887, 0.2104, 0.0421], ["C", "4e", 0.4239, 0.7168, 0.3562], ["C", "4e", 0.4495, 0.0503, 0.8175], ["H", "4e", 0.0166, 0.1944, 0.6019], ["H", "4e", 0.1412, 0.0647, 0.2251], ["H", "4e", 0.1924, 0.5909, 0.2069], ["H", "4e", 0.311, 0.6989, 0.091], ["H", "4e", 0.338, 0.6775, 0.8311], ["H", "4e", 0.3873, 0.1532, 0.764], ["O", "4e", 0.0306, 0.1848, 0.829], ["O", "4e", 0.2046, 0.0666, 0.4977], ["O", "4e", 0.3718, 0.1057, 0.4106], ["N", "4e", 0.0961, 0.0651, 0.8963], ["N", "4e", 0.3101, 0.1447, 0.4751]], "relaxed_in": "r²SCAN+rVV10", "starting_structure": "a measured one from the Crystallography Open Database"}, "ground_state": {"method": "r²SCAN+rVV10", "program": "our DFT code", "energy_above_hull_meV_per_atom": 487, "magnetic_order": "none"}, "run_times": {"this_property": ["Our DFT code, r²SCAN+rVV10 single point with Bader charges (80 atoms, 60 k-points): 75 s on 16 vCPUs (Intel Xeon)."]}}